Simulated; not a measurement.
{"formula": "LaCuOSe", "space_group": "P4/nmm", "property": "point defect", "of": {"defect": "N on Se's site"}, "method": {"name": "HSE06 supercell at one k-point, with the atoms held where r²SCAN left them after a search in PBEsol, and corrected for its size", "program": "VASP 6.6.1, with our DFT code for the band gap and the permittivities, and pydefect 0.10.1 for the correction", "known_error": "Only two deep acceptors' levels were checked, which were 0.06 and 0.13 eV deeper than measured."}, "notes": ["Charges from +1 to −1 were calculated, in a supercell of 64 atoms whose images lie 11.5 Å apart. There, at one mean-value k-point, away from Γ, VASP relaxed nine defect structures with PBEsol, and then, with r²SCAN, the best at each charge that the defect held. A relaxation stops, often at its first step in the second functional, once it is predicted to gain under 4 meV more in the first or 8 meV in the second, and that gain is counted. One that runs out of steps may have up to 50 meV left. The size correction (after Kumagai and Oba) uses a static permittivity of 17 to 21 by axis.", "Each charge's spin was chosen at a k-point that splits degenerate levels, and in PBEsol unless another came close there, so a higher one may be the true one. Only the nearest neighbours are listed, so longer bonds may be left out.", "The remaining notes are on the crystal's structure and ground state.", "r²SCAN puts Cu's and Ag's filled d levels too high, so such a compound's gap is typically 0.6 to 1.1 eV too narrow, and can close."], "caution": "Some of these results are doubtful; see the notes after them.", "values": {"host_band_gap_eV": 2.71, "stable_charges": [0, -1], "further_charges_may_be_stable": true, "transition_levels": [{"charges": "0/-1", "above_valence_band_eV": 0.8, "below_conduction_band_eV": 1.91}]}, "structure": {"origin_choice": 2, "cell": {"a": 4.057, "c": 8.815}, "sites": [["La", "2c", 0.25, 0.25, 0.3596], ["Cu", "2a", 0.75, 0.25, 0], ["O", "2b", 0.75, 0.25, 0.5], ["Se", "2c", 0.25, 0.25, 0.8331]], "relaxed_in": "r²SCAN", "starting_structure": "a measured one from the Crystallography Open Database"}, "ground_state": {"method": "r²SCAN", "program": "our DFT code", "energy_above_hull_meV_per_atom": 0, "magnetic_order": "none"}, "notes_on_the_results": {"notes": ["VASP then ran HSE06 on four of the defect's structures and on the perfect cell, with the atoms held. Those are the states that were stable in r²SCAN or might become so, and the hybrid hasn't tested any other charge. The valence-band top is the perfect cell's highest level, moved by r²SCAN's step from its k-point to the true top, and the gap of 2.7 eV is HSE06's by our DFT code.", "A charge of +1 isn't counted, since its last carriers may belong to the host, and stay near the defect only in so small a cell. But it may be a real state of the defect.", "As the Fermi level rises through the gap, the defect's charge seems to go from +1 to 0, then −1. (+1/0) isn't settled, and came out 0.12 eV above the valence-band top and 2.59 eV below the conduction-band bottom. (0/−1) lies 0.80 eV above the valence-band top and 1.91 eV below the conduction-band bottom.", "Counting from the valence-band top, the study from r²SCAN's energies, in the same gap, has (0/−1) at 0.88 eV.", "At a charge of −1, it has 4 Cu at 1.97 to 2.02 Å and 4 La at 3.30 to 3.34 Å, where Se had 4 Cu at 2.51 Å and 4 La at 3.33 Å. At a charge of 0, with one unpaired electron and 46% of the atoms' spin on one N, it has 4 Cu at 1.93 Å, where Se had 4 Cu at 2.51 Å and 4 La at 3.33 Å (of which 4 La are now 3.62 to 3.66 Å away), and lies 0.5 Å off the site. At a charge of +1, with two unpaired electrons and 31% of the atoms' spin on one N, it has 4 Cu at 1.94 Å, where Se had 4 Cu at 2.51 Å and 4 La at 3.33 Å (of which 4 La are now 3.63 to 3.68 Å away), and lies 0.5 Å off the site.", "Much of the conduction-band bottom lies on La, whose 4f levels r²SCAN misplaces, so the defect's levels are less sure than usual.", "HSE06 often makes so wide a gap too narrow, by a few tenths of an eV or, in the widest, by over 2 eV, so levels may lie further from one edge or both than is given, and one just inside the true gap may be missed."]}, "run_times": {"this_property": ["Our DFT code, r²SCAN single point (8 atoms, 64 k-points): 8 s on 4 vCPUs (AMD EPYC).", "Our DFT code, HSE06 single point with band energies (8 atoms, 64 k-points, bands at 2 k-points): 39 s on 16 vCPUs (AMD EPYC).", "Our DFT code, r²SCAN single point with band energies (8 atoms, 128 k-points, bands at 4 k-points): 8 s on 4 vCPUs (AMD EPYC).", "Our DFT code, r²SCAN DFPT Γ-point phonons, permittivity and Born charges with their ground state (8 atoms, 100 k-points, further k-points of its own for the field's response): 32 s on 16 vCPUs (AMD EPYC).", "pydefect, finite-size charge corrections, 16 runs: 2 to 3 s each on 4 vCPUs, summing to 38 s.", "Its runs, timed or not, include those on the perfect crystal, and the semilocal search for the defect's structures."]}}